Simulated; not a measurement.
{"what": "The passage of one W atom through monolayer 1H-WSe₂ with two neighbouring empty Se columns.", "series": ["Metals through monolayer 1H-WSe₂ with two neighbouring empty Se columns (the metal changes)", "W through openings in monolayer 1H-WSe₂ (the opening changes)"], "method": "Plane-wave PAW DFT in our DFT code, with a smooth cutoff about 450 eV, Gaussian smearing of 0.01 eV, a dipole correction and a search for lower electronic states at each minimum and top. Structures, and every value that names no other method, are from r²SCAN+rVV10 on Γ alone, at its own lattice constant. The values of HSE06+rVV10, rev-vdW-DF2, RPBE are single points at those structures, and not their own minima or saddles. HSE06's rVV10 has our DFT code's own fitted damping. RPBE has no dispersion. Each value under energies includes the change that r²SCAN+rVV10 gave on a Γ-centred 3×3 k-mesh. The periodic cell is neutral, with one guest, and the sheet free-standing, with no substrate, metal film or field. Energies are static, with no zero-point or thermal terms, and with collinear spin and no spin–orbit coupling.", "search": "The learned potential PET-MAD-S 1.6 proposed the structures: it dropped the atom on up to ten spots of each face (or of one, where they're alike) and put it at 16 random places in the sheet, all within 3.1 Å of the defect's middle, and relaxed 14 ways through, of which 2 had their minima relaxed in DFT. The minima and tops given here were then relaxed in r²SCAN+rVV10, with every atom free and the cell fixed, the tops by a climbing elastic band. The atom was also dropped into the widest channel in r²SCAN+rVV10 itself. The path is the lowest over all those hops, which may be joined through copies by symmetry. Hops that looked far lower than the highest weren't climbed. No path was tried on which the atom stays behind in place of one of the sheet's, so a lower route may exist. Bands were split at their relaxed dips, which then count as stops. The landings and the path were chosen on the coarser k-mesh. In choosing the deepest minimum, two more within 0.15 eV of the lowest were also compared on the finer one.", "lab_check": "The barriers are unchecked, as we found no measured one for a metal's passage through a known opening. Against related measurements, mostly on supported sheets or bulk crystals, r²SCAN+rVV10 missed two of our marks. Taking a top under the free atom's energy plus 0.3 eV as passable, it gave 4 of 5 reported outcomes (3 of them inferred with DFT's help), but not the only one that was blocked, Au at bilayer silica. For K on graphene it gave a binding 46% (0.46 eV) stronger, and a height just over 7% lower, than those on graphite, against marks of 25% and 7%. It met our marks on 6 bond lengths in graphene's holes (1.2% off on average; 4 are EXAFS fits of N-doped carbon powders) and on adatoms' sites and magnetism (5 of 6 right, but not Co's site).", "known_errors": "The search can miss a lower path or minimum. A second one, with other random starts and twice the effort, moved 5 of 58 random cases' barriers by over 0.1 eV: one down by 0.4 eV (53%), and four up by 8 to 14%. Another learned potential led DFT to a barrier over 0.1 eV lower in 2 of 27 (by 4 to 5%), and to such a deeper minimum in 1 of 28 (by 7% of its binding). Cells about twice as large moved 10 barriers by 0.05 eV on average (1.5% of their mean, but 45% of the smallest), and their binding energies by up to 7%, though the cases that depend most on the k-mesh weren't among them. In 4 cases VASP, on the same structures, differed by up to 0.02 eV in the barrier (at most 8%) and up to 0.13 eV in the binding energy (29% of that one).", "definitions": "A minimum counts if the guest has pulled none of the sheet's atoms from its place and lies within 3.9 Å of the defect's axis, or else only where no other was found. A landing is the lowest such one that an atom dropped from that side relaxed into, which can lie within the sheet, or at which the proposed paths stopped at over 2.2 Å from the middle on that side, if the way from there has the same top. A barrier is the path's top over that landing, so it leaves out the energy to get away again afterwards. The binding energy is the free atom's and the empty sheet's, less that of the deepest minimum that counts, which needn't lie on the path. A height is over the sheet's middle plane, as that lies about the atom. The solid metal is bcc W.", "empty_sheet": {"cell": "W27Se50", "unstrained_lattice_constant_A": 3.299, "faces_are_alike": true, "widest_straight_channel_radius_to_the_nuclei_A": 1.65, "cell_moment_muB": {"r²SCAN+rVV10": 0.0, "HSE06+rVV10": 0.0, "rev-vdW-DF2": 0.0, "RPBE": 0.0}, "highest_filled_and_lowest_empty_level_from_the_upper_vacuum_eV": {"r²SCAN+rVV10": [-5.37, -4.51], "HSE06+rVV10": [-5.61, -4.37]}, "about": "This is the lowest form that was found from starts near the plain cut. One whose atoms have hopped to other sites could be lower.", "largest_move_as_the_opening_relaxed_A": 0.38}, "free_atom_moment_muB": {"r²SCAN+rVV10": 6.0, "HSE06+rVV10": 6.0, "rev-vdW-DF2": 6.0, "RPBE": 6.0}, "outcome": "In r²SCAN+rVV10 the opening holds the atom 5.0 eV more tightly than the perfect sheet does, so getting away costs more than passing.", "energies": {"barrier_from_above_eV": {"r²SCAN+rVV10": 1.13, "HSE06+rVV10": 1.07, "rev-vdW-DF2": 1.11, "RPBE": 1.25}, "binding_energy_eV": {"r²SCAN+rVV10": 6.23, "HSE06+rVV10": 6.41, "rev-vdW-DF2": 6.66, "RPBE": 5.38}, "top_over_the_free_atom_eV": {"r²SCAN+rVV10": -5.1, "HSE06+rVV10": -5.34, "rev-vdW-DF2": -5.55, "RPBE": -4.12}, "deepest_minimum_over_the_solid_metal_eV": {"r²SCAN+rVV10": 2.13}, "top_over_the_solid_metal_eV": {"r²SCAN+rVV10": 3.26}, "deepest_minimum_over_an_adatom_on_the_perfect_sheet_eV": {"r²SCAN+rVV10": -5.05, "HSE06+rVV10": -5.24, "rev-vdW-DF2": -5.34, "RPBE": -4.79}, "top_over_an_adatom_on_the_perfect_sheet_eV": {"r²SCAN+rVV10": -3.92, "HSE06+rVV10": -4.17, "rev-vdW-DF2": -4.23, "RPBE": -3.54}}, "agreement": {"barrier_from_above": "The 4 functionals span 0.18 eV (16% of r²SCAN+rVV10's value), and agree on the sign.", "binding_energy": "The 4 functionals span 1.28 eV (21% of r²SCAN+rVV10's value), and agree on the sign.", "top_over_the_free_atom": "The 4 functionals span 1.43 eV (28% of r²SCAN+rVV10's value), and agree on the sign."}, "rates": {"about": "log₁₀ of the passages a second of an atom at the upper landing, by Arrhenius's law with an assumed, and not calculated, attempt frequency of 10¹³ per second. It leaves out getting away on the far side, and the atom's leaving by easier ways.", "at_100_C": {"r²SCAN+rVV10": -2.3, "HSE06+rVV10": -1.5, "rev-vdW-DF2": -2.0, "RPBE": -3.9, "spread_in_decades": 2.4}, "at_400_C": {"r²SCAN+rVV10": 4.5, "HSE06+rVV10": 5.0, "rev-vdW-DF2": 4.7, "RPBE": 3.6, "spread_in_decades": 1.3}}, "landing_from_above": {"height_A": 1.47, "nearest_neighbours_A": {"W": [2.46, 2.49, 2.5], "Se": [2.71, 2.82]}, "guest_hirshfeld_moment_muB": 0.0, "guest_bader_charge_e": 0.27, "sheet_bonds_opened": ["W–W from 2.80 to 3.35 Å"], "largest_move_of_a_sheet_atom_A": 0.48, "cell_moment_muB": {"r²SCAN+rVV10": 0.0, "HSE06+rVV10": 0.0, "rev-vdW-DF2": 0.0, "RPBE": 0.0}, "highest_filled_and_lowest_empty_level_from_the_upper_vacuum_eV": {"r²SCAN+rVV10": [-5.0, -4.23], "HSE06+rVV10": [-5.26, -4.1]}}, "top_of_the_path": {"height_A": 0.6, "nearest_neighbours_A": {"W": [2.38, 2.49, 2.53, 3.2], "Se": [2.66]}, "guest_hirshfeld_moment_muB": 0.0, "guest_bader_charge_e": 0.2, "sheet_bonds_opened": ["W–W from 2.80 to 4.18 Å"], "sheet_bonds_made": ["Se–W from 4.11 to 2.79 Å"], "largest_move_of_a_sheet_atom_A": 1.31, "cell_moment_muB": {"r²SCAN+rVV10": 0.0, "HSE06+rVV10": 0.0, "rev-vdW-DF2": 0.0, "RPBE": 0.0}, "highest_filled_and_lowest_empty_level_from_the_upper_vacuum_eV": {"r²SCAN+rVV10": [-5.14, -4.5], "HSE06+rVV10": [-5.39, -4.35]}, "energy_of_bending_the_sheet_alone_eV": 2.85}, "path": {"about": "From above to below, in r²SCAN+rVV10, without the finer mesh. Energies count from the landing from above, and the images' include the smearing's entropy.", "steps": [{"minimum_eV": 0.0, "height_A": 1.47, "nearest_neighbours_A": {"W": [2.46, 2.49, 2.5], "Se": [2.71, 2.82]}}, {"hop": "climbed", "top_eV": 0.06, "images_height_A": [1.47, 1.45, 1.43, 1.41, 1.37], "images_eV": [0.0, 0.02, 0.04, 0.06, 0.04], "images_cell_moment_muB": [0, 0, 0, 0, 0]}, {"minimum_eV": 0.04, "height_A": 1.37, "nearest_neighbours_A": {"W": [2.44, 2.51, 2.55, 3.34], "Se": [2.74, 2.82]}}, {"hop": "climbed", "top_eV": 1.09, "images_height_A": [1.37, 1.2, 1.14, 0.6, -0.01], "images_eV": [0.04, 0.43, 0.65, 1.09, 0.57], "images_cell_moment_muB": [0, 0, 0, 0, 0]}, {"minimum_eV": 0.57, "height_A": -0.01, "nearest_neighbours_A": {"W": [2.37, 2.48, 2.56, 3.09], "Se": [2.6, 2.6]}}, {"hop": "climbed", "top_eV": 1.09, "images_height_A": [-0.06, -0.6, -0.81, -1.37], "images_eV": [0.58, 1.09, 1.02, 0.04], "images_cell_moment_muB": [0, 0, 0, 0]}, {"minimum_eV": 0.04, "height_A": -1.37, "nearest_neighbours_A": {"W": [2.44, 2.51, 2.55, 3.34], "Se": [2.74, 2.82]}}, {"hop": "a copy of another by symmetry", "top_eV": 0.06, "images_height_A": [-1.37, -1.41, -1.43, -1.45, -1.47], "images_eV": [0.04, 0.06, 0.04, 0.02, 0.0], "images_cell_moment_muB": [0, 0, 0, 0, 0]}, {"minimum_eV": 0.0, "height_A": -1.47, "nearest_neighbours_A": {"W": [2.46, 2.49, 2.5], "Se": [2.71, 2.82]}}], "crosses_this_far_from_the_axis_A": 1.2, "higher_paths_tops_eV": [1.13]}, "structures": {"about": "Cartesian positions in Å, from r²SCAN+rVV10, of the guest and of 24 of the sheet's atoms about its way.", "cell": [[14.846, 8.572, 0.0], [-14.846, 8.572, 0.0], [0.0, 0.0, 17.0]], "empty": ["W 4.07 -3.30 0.00", "W 2.13 -0.62 0.00", "Se 3.93 -1.40 1.64", "Se 3.93 -1.40 -1.64", "Se -3.95 1.44 1.66", "Se -3.95 1.44 -1.66", "W -0.66 -0.38 0.00", "W -2.23 2.23 0.00", "Se -2.43 4.16 1.64", "W 0.53 2.15 0.00", "Se 2.18 1.26 1.67", "Se 2.18 1.26 -1.67", "Se 0.76 4.10 1.64", "Se 0.76 4.10 -1.64", "W 3.99 2.30 0.00", "W -2.34 -3.18 0.00", "Se -0.73 -4.14 1.66", "Se -0.73 -4.14 -1.66", "W 0.82 -3.04 0.00", "Se 2.39 -4.18 1.64", "Se 2.39 -4.18 -1.64", "W -3.93 -0.43 0.00", "Se -2.17 -1.25 1.72", "Se -2.17 -1.25 -1.72"], "landing_from_above": ["W 0.46 -1.35 1.47", "W 4.16 -3.37 -0.01", "W 2.38 -0.86 0.02", "Se 4.10 -1.49 1.69", "Se 4.08 -1.52 -1.74", "Se -4.02 1.50 1.64", "Se -4.01 1.50 -1.70", "W -0.84 0.05 -0.12", "W -2.33 2.40 -0.03", "Se -2.48 4.25 1.66", "W 0.38 2.38 0.00", "Se 1.87 1.08 1.72", "Se 2.00 1.16 -1.56", "Se 0.72 4.19 1.71", "Se 0.72 4.20 -1.69", "W 3.88 2.21 0.02", "W -2.30 -3.14 0.04", "Se -0.71 -4.13 1.72", "Se -0.70 -4.15 -1.63", "W 1.03 -3.31 0.02", "Se 2.55 -4.33 1.69", "Se 2.56 -4.30 -1.73", "W -3.97 -0.37 -0.04", "Se -2.23 -1.12 1.69", "Se -2.22 -1.23 -1.74"], "top_of_the_path": ["W -0.02 -1.18 0.66", "W 4.12 -3.35 0.01", "W 2.37 -0.68 0.02", "Se 4.05 -1.45 1.68", "Se 4.04 -1.48 -1.70", "Se -3.80 1.44 1.60", "Se -3.94 1.40 -1.63", "W -1.64 0.48 0.12", "W -2.37 2.79 -0.11", "Se -2.46 4.44 1.69", "W 0.46 2.33 0.01", "Se 2.13 1.27 1.65", "Se 2.18 1.28 -1.59", "Se 0.72 4.19 1.65", "Se 0.76 4.16 -1.69", "W 3.98 2.28 0.01", "W -2.33 -3.32 0.07", "Se -0.69 -4.32 1.72", "Se -0.71 -4.23 -1.63", "W 0.97 -3.38 0.06", "Se 2.54 -4.32 1.73", "Se 2.52 -4.29 -1.69", "W -4.14 -0.61 0.04", "Se -2.39 -1.46 1.85", "Se -2.27 -1.32 -1.57"]}, "run_times": ["relaxation with r²SCAN+rVV10 in our DFT code (3 atoms): 8 s on 8 vCPUs (AMD EPYC).", "starting structures, relaxed by the learned potential PET-MAD-S 1.6 (77 atoms): 65 s on 4 vCPUs (AMD EPYC).", "r²SCAN+rVV10 relaxations in our DFT code, with searches for lower electronic states, 27 runs (77 to 78 atoms): 145 to 1,450 s each on 16 vCPUs (AMD EPYC, Intel Xeon).", "a search for resting places and paths, by the learned potential PET-MAD-S 1.6 (78 atoms): 1,466 s on 8 vCPUs (AMD EPYC).", "r²SCAN+rVV10 climbing elastic band in our DFT code, with a search for lower electronic states at its top, 5 runs (78 atoms): 412 to 1,516 s each on 16 vCPUs (AMD EPYC, Intel Xeon).", "single points in our DFT code, with searches for lower electronic states, by r²SCAN+rVV10, rev-vdW-DF2, RPBE, 6 runs (1 to 78 atoms): 36 to 1,395 s each on 16 vCPUs (AMD EPYC, AMD EPYC 9755).", "HSE06+rVV10 single point in our DFT code, started from r²SCAN+rVV10's, with searches for lower electronic states, 3 runs (1 to 78 atoms): 16 to 61 s each on one H200.", "HSE06+rVV10 single point in our DFT code, started from r²SCAN+rVV10's, with searches for lower electronic states (78 atoms): 69 s on one H100.", "single points in our DFT code, with searches for lower electronic states, by r²SCAN+rVV10 (77 atoms): 303 s on 16 vCPUs (AMD EPYC).", "r²SCAN+rVV10 relaxation of the solid metal in our DFT code (1 atoms): 9 s on 8 vCPUs (AMD EPYC)."]}